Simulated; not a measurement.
{"formula": "CaPtO3", "space_group": "Cmcm", "property": "the elastic constants, and the bulk, shear and Young's moduli", "method": {"name": "small strains, starting from the crystal as relaxed in rVV10", "program": "VASP 6.6.1", "run_in": "rVV10", "as_run": ["VASP strained the relaxed crystal, in rVV10."], "in_general": "The cell is strained slightly along each independent direction, its atoms are relaxed, and the elastic constants are read from the stresses, in the ground state's own method and magnetic order. The moduli are Hill's means for a dense polycrystal at 0 K. They say how a perfect crystal gives at first, and nothing of when it yields or breaks. Our DFT code, VASP or ABINIT gives the forces and stresses, and our own scripts fit the constants to them. Outside our DFT code they also relax the atoms, and they correct VASP's stress for its cutoff."}, "notes": ["VASP strained the relaxed crystal, in rVV10."], "structure": {"cell": {"a": 3.198, "b": 9.982, "c": 7.449}, "sites": [["Ca", "4c", 0, 0.2502, 0.25], ["Pt", "4a", 0, 0, 0], ["O", "4c", 0, 0.9144, 0.25], ["O", "8f", 0, 0.37, 0.5476]], "relaxed_in": "rVV10", "starting_structure": "a measured one from the Crystallography Open Database"}, "values": {"bulk_modulus_in_GPa": 152, "shear_modulus_in_GPa": 70, "Young's_modulus_in_GPa": 183}, "notes_on_the_results": {"notes": ["Elastic constants in GPa (atoms relaxed under strains of about 1%, x along a and y in the plane of a and b): C₁₁ = 325, C₁₂ = 92.1, C₁₃ = 63.3, C₂₂ = 212, C₂₃ = 118, C₃₃ = 296, C₄₄ = 64.9, C₅₅ = 42.7, C₆₆ = 79.2.", "A polycrystal, by Hill's mean: bulk modulus 152 GPa, shear modulus 70.2 GPa, Young's modulus 183 GPa, Poisson's ratio 0.30."]}, "run_times": {"this_calculation": ["The learned potential PET-OMat, finite-difference Hessian to precondition DFT's relaxation, 7 runs (10 atoms): 7 to 11 s each on 4 vCPUs, summing to 68 s.", "VASP, rVV10 relaxation in a fixed cell for the elastic constants, 7 runs (10 atoms, 162 k-points): from 2.2 min (2 steps) to 5.0 min (3 steps) on 16 vCPUs, summing to 27 min.", "Together these used 7.4 vCPU-hours."]}}